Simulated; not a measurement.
{"formula": "CrMnAl24", "space_group": "C2/m", "property": "magnetic moments under pressure", "method": {"name": "r²SCAN, from cells of slightly less and more volume with the shape and atoms relaxed, at 0 K", "program": "dft", "known_error": "In our tests of r²SCAN on three strongly magnetic metals, the net moment's fall with pressure was within 12% of the measured one in two of them, but three times too small in YFe₂, and in 29 crystals whose d ln m/d ln V was 1 or more, another meta-GGA found no magnetic order in half, and typically differed by a factor of two in the rest."}, "notes": ["The remaining notes are on the crystal's structure and ground state.", "r²SCAN puts the magnetic metals Cr, Fe and Co too low in energy beside many of their compounds, so one that has been made can seem unstable, most of all where that element is among its competing phases.", "r²SCAN can give a metal moments that are too large, or that the real one lacks, and can choose the wrong order."], "values": {"log_moment_slope_with_log_volume": 7.23, "hydrostatic_bulk_modulus_GPa": 80.8}, "structure": {"cell": {"a": 10.559, "b": 7.459, "c": 10.549, "beta": 89.97}, "sites": [["Cr", "2a", 0, 0, 0], ["Mn", "2d", 0, 0.5, 0.5], ["Al", "4i", 0.058, 0, 0.245], ["Al", "4i", 0.2444, 0, 0.0585], ["Al", "4i", 0.2545, 0, 0.4412], ["Al", "4i", 0.4408, 0, 0.2549], ["Al", "8j", 0.093, 0.196, 0.5931], ["Al", "8j", 0.0933, 0.3036, 0.0932], ["Al", "8j", 0.1516, 0.1866, 0.8484], ["Al", "8j", 0.1522, 0.3138, 0.3477]], "relaxed_in": "r²SCAN", "starting_structure": "a calculated one from the Materials Project"}, "ground_state": {"method": "r²SCAN", "program": "dft", "energy_above_hull_meV_per_atom": 11, "magnetic_order": "antiferromagnetic"}, "notes_on_the_results": {"notes": ["With 2% less and more volume (steps of 0.02 in ln V), and the shape and atoms relaxed, in the same magnetic order, the pressure changes by +1.69 and −1.54 GPa, which is a bulk modulus of 80.8 GPa. Each 1% of volume changes a by 0.34%, b by 0.33% and c by 0.33%, and the angles too.", "The integral of the spin density's size, which is 0.19 μB per atom, changes by −15.75% when squeezed and by +13.15% when stretched, so d ln m/d ln V is 7.23."]}, "run_times": {"this_property": ["r²SCAN relaxation in a fixed cell, 9 runs (52 atoms, 120 k-points, spin-polarised): from 87 s (3 steps) to 7.1 min (2 steps) on 16 vCPUs, summing to 35 min."]}}